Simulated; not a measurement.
{"step": "Ir(EtCp)(cod)* → Ir(EtCp)* + cod*", "abbreviations": {"EtCp": "ethylcyclopentadienyl, C7H9", "cod": "1,5-cyclooctadiene, C8H12"}, "face": "Ir(100)", "about": "Part of a network of reactions for the thermal atomic layer deposition of Ir on itself. The slab was cut from the crystal at rev-vdW-DF2's lattice (a = 3.859 Å), and is 7.7 Å thick, with its lowest 60% of atoms held. In rev-vdW-DF2 its surface energy is 22% above that of the lowest face that was tried, (111). In rev-vdW-DF2's tests of this slab with Cl, CO and an adatom, a finer k-mesh than the energies' moved an energy of adsorption by up to 0.009 eV (0.5%), a wider cell (where the site was the same) by 0.02 eV (0.9%), and more held layers by 0.06 eV (3.3%), where the percentages are of those energies' mean size. This face is as it was cut. A real clean Ir(100) takes on a denser, nearly hexagonal top layer, which many adsorbates undo, and which wasn't calculated.", "method": "Plane-wave PAW DFT in our DFT code. rev-vdW-DF2 made the structures and vibrations, from starts that learned potentials proposed, and r²SCAN+rVV10, optB88-vdW and RPBE are single points on those structures. optB88-vdW is close kin to rev-vdW-DF2, so their agreement shows little, and RPBE has no dispersion, so it binds large fragments too weakly. A star marks what is adsorbed. Each fragment is alone in its cell on a clean face, where a film that grows is crowded and rough. Energies are electronic, with no zero-point energy unless they say so. The slab is Ir125, with its lowest 75 atoms held, in a cell of 1.86 nm² by 30 Å, with a dipole correction. Its k-mesh is 2×2 shifted for structures and 3×3 shifted for energies, which are extrapolated from a Gaussian smearing of 0.2 eV. Each energy had a search for lower electronic states. rev-vdW-DF2's also tested for a magnet, and the other methods have spin only where it found one. Wavenumbers are with the slab held still, so by the reduced mass the stretch of a bond to one of its atoms is too low, by up to about half where that atom is much the lighter. Reactants and products are each at their lowest found, and apart, from runs that aren't among those timed here. For a metal complex that any cycle doses, a whole silane, H2, O2, O3 and N2O, that is only among the forms in which it lands from the gas. Free molecules and solids were relaxed in rev-vdW-DF2 too, in cells and meshes of their own, and each method has one cutoff for them and the slab. Atoms count as bonded within 1.22 times the sum of their covalent radii plus 0.1 Å, and hollows of different stacking aren't told apart.", "search": "The learned potential PET-MAD began 32 scans, and refined the lowest, which it also tried at 24 other places. Another learned potential climbed from 32 copies of the lowest tops. DFT tried 4 of the lowest paths, and a lower one may exist. Moves between sites and conformers are taken to be faster than the step. One calculator jumped between all these structures, which is the likely cause of any warning on its trajectory's energy.", "known_errors": ["Against 15 barriers of small molecules on Ru, Rh, Ir and NiAl, derived from measurements (three are those of functionals that match molecular beams, one of them RPBE), the mean absolute error was 0.41 eV (46% of the mean size) in rev-vdW-DF2, 0.50 (55%) in r²SCAN+rVV10, 0.35 (39%) in optB88-vdW and 0.16 (18%) in RPBE. On average rev-vdW-DF2 put the 7 from the gas 0.56 eV (77%) too low, the 5 splittings on the surface 0.29 eV (31%) too low and the 3 recombinations 0.28 eV (22%) too high. In rev-vdW-DF2, 29 differences between them of over 0.2 eV (0.87 on average) were 58% off, and 86% had the right sign. So rev-vdW-DF2 missed our pass mark (0.2 eV and 25%, with differences under 50% off and 85% right in sign). RPBE met it. Trends between faces are barely tested. No measured case had a halogen, a precursor or a large ligand, or was on Mo or a silicide.", "In all 26 whole reactions that were checked against tabulated enthalpies (of metal halides, carbonyls and RuO₄), all four methods put the way from the gaseous precursor to the film too far uphill, by a mean 1.6 to 1.9 eV a molecule (47% to 57% of the mean size). Their spread doesn't show this error, and how it's shared among the steps is unknown.", "A random 162 steps were searched again on PET-MAD alone, about three times as hard and from another seed. In rev-vdW-DF2 its top was over 0.1 eV lower (about 14% of a typical barrier) in 24, and that much higher in 11. Only 10 of the lower ones were converged saddles that lead to the products, and those were at most 0.5 eV lower.", "As a test of the program alone, VASP made r²SCAN+rVV10 single points on the same structures for 1099 steps of smaller fragments without spin. Its barriers differed from our DFT code's by a mean 0.004 eV (0.6% of their mean size), and by at most 0.03."], "outcome": "On the lowest proposed path DFT couldn't converge this step's saddle, so the barrier is only an estimate, which may be too high or too low. The top is no stationary point: DFT relaxed it with its reacting coordinates held where PET-MAD's path was highest, and with springs on any other bond within the adsorbate that was about to part. Its distances from the slab were held too, as a first relaxation slid away from that point or was otherwise unsound. ", "reaction_energy_eV": {"rev-vdW-DF2": -3.47, "r²SCAN+rVV10": -3.83, "optB88-vdW": -3.42, "RPBE": -2.75, "range": "1.08 eV, 32% of their mean size (0.41 eV without RPBE)", "signs": "agree"}, "in_rev-vdW-DF2": {"apart": {"Ir(EtCp)(cod)*": "C to 1 Ir (×3)", "Ir(EtCp)*": "Ir to 4 Ir", "cod*": "C to 1 Ir (×4)"}, "at_the_top": {"bonds_to_the_slab_Å": {"C10–Ir(s)": [2.17], "C14–Ir(s)": [2.12]}, "own_bonds_Å": {"C2–C6": 1.52, "Ir1–C9": 2.1, "C6–C9": 1.49, "C9–C10": 1.51, "Ir1–C12": 2.05, "C10–C12": 1.51, "Ir1–C14": 2.4, "C12–C14": 1.51, "Ir1–C16": 2.06, "C9–C16": 1.46, "C14–C16": 1.5, "C18–C20": 1.35, "C20–C22": 1.49, "C22–C25": 1.54, "C25–C28": 1.51, "C28–C30": 1.34, "C30–C32": 1.5, "C32–H34": 1.15, "C18–C35": 1.51, "C32–C35": 1.53}, "bader_charge_e": 0.25, "bader_charges_e": {"Ir1": 0.22, "C2": 0.03, "C6": 0.04, "C9": -0.06, "C10": -0.09, "C12": -0.07, "C14": -0.1, "C16": -0.1, "C18": -0.06, "C20": -0.03, "C22": 0.03, "C25": 0.05, "C28": -0.04, "C30": -0.05, "C32": 0.04, "C35": 0.06}, "work_function_eV": {"clean": 5.81, "with_it": 4.5}, "d_band_centre_of_the_bonded_atoms_when_clean_eV": -2.03, "largest_move_of_a_slab_atom_Å": 0.1, "wavenumbers_cm-1": "37i 26 36 40 50 51 60 71 85 92 113 130 155 162 171 222 233 258 275 279 303 354 358 433 456 463 476 517 525 547 598 618 662 698 704 738 739 773 797 811 826 840 875 898 898 920 932 953 962 968 973 981 982 987 996 996 1023 1037 1051 1057 1104 1109 1147 1151 1185 1199 1199 1219 1229 1240 1246 1254 1298 1305 1318 1329 1347 1353 1358 1370 1377 1378 1391 1395 1428 1438 1446 1461 1622 1647 2366 2499 2790 2904 2920 2929 2939 2941 2946 2961 2976 2991 2992 3001 3006 3014 3014 3016 3022 3026 3075"}}, "notes": ["Ir(EtCp)(cod)* is taken as it lands from the gas, with no full bond from its Ir to the slab. A form with one may be much lower, and may be the one in which it lands on another face.", "Whatever has over nine atoms other than H is in a wider cell than the rest. Each energy is taken against its own cell's clean slab.", "In RPBE the reactant lies above the free molecule at this structure, so that method's rates here mean little."], "run_times": ["a search for a fragment's poses with the learned potential PET-MAD (162 atoms): 2,033 s on 16 vCPUs (AMD EPYC).", "a search for a step's saddles with the learned potential PET-MAD (162 atoms): 5,018 s on 16 vCPUs (AMD EPYC).", "rev-vdW-DF2 search for a saddle and its ends in our DFT code, with the learned potential PET-MAD choosing the steps, 2 runs (162 atoms): 5,084 to 13,339 s each on 16 vCPUs (AMD EPYC).", "rev-vdW-DF2 relaxation of a slab in our DFT code (125 atoms): 186 s on 16 vCPUs (Intel Xeon).", "a run of our DFT code that needed more memory, 2 runs (125 to 162 atoms): 231 to 326 s each on 16 vCPUs (AMD EPYC).", "rev-vdW-DF2 single point on a slab in our DFT code, with a search for lower electronic states, 2 runs (125 to 162 atoms): 555 to 959 s each on 32 vCPUs (AMD EPYC).", "r²SCAN+rVV10 single point on a slab in our DFT code, with a search for lower electronic states, 2 runs (125 to 162 atoms): 1,044 to 1,051 s each on 16 vCPUs (Intel Xeon).", "optB88-vdW single point on a slab in our DFT code, with a search for lower electronic states, 2 runs (125 to 162 atoms): 213 to 362 s each on 16 vCPUs (AMD EPYC).", "RPBE single point on a slab in our DFT code, with a search for lower electronic states, 2 runs (125 to 162 atoms): 152 to 375 s each on 16 vCPUs (AMD EPYC, Intel Xeon).", "rev-vdW-DF2 single point on a slab in our DFT code, with a search for lower electronic states (125 atoms): 294 s on 16 vCPUs (Intel Xeon).", "searches for saddles and their ends with a learned potential, and not DFT (162 atoms): 28 s on one shared H100.", "rev-vdW-DF2 relaxation of a held top in our DFT code, with the learned potential PET-MAD choosing the steps, 2 runs (162 atoms): 243 to 899 s each on 16 vCPUs (Intel Xeon).", "rev-vdW-DF2 force constants of an adsorbate by finite differences in our DFT code, 7 runs (162 atoms): 1,600 to 4,379 s each on 16 vCPUs (AMD EPYC, Intel Xeon)."]}